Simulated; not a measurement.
{"material": "amorphous SiO₂/largely crystalline HfO₂ with an oxide layer of 50% Sm and 50% Te", "family": "dipole layers between amorphous silica and largely crystalline hafnia", "design": {"dopant": "Sm", "codopant": "Te", "share": 50}, "added_cations_1e14_per_cm2": {"Sm": 3.63, "Te": 3.63}, "method": "Learned potentials made this structure. NEP89 quenched the two films, and PET-MAD relaxed them, and then, with every mass set to 25 u, melted the middle of the stack at 5000 K, held it at 3200 K for 4.5 ps, cooled it to 1400 K in 9 ps and then to 100 K, and relaxed it. r²SCAN in our DFT code at 500 eV (PAW, Γ point, dipole correction) then relaxed it for up to 12 steps, towards 0.12 eV/Å. Atoms tagged 0 stayed where the potentials put them, and those tagged 2 moved as one body. The undoped stacks' and crystalline oxides' values were calculated beforehand in our DFT code, with the same PAW files. A threshold shift is the vacuum step of a blank, which is the same stack with a layer of HfO₂, less this stack's. The learned potential is poor for open 4f shells, so it melted Y in place of Sm, and only the DFT relaxation tells the two apart. There Sm is trivalent, with its 4f electrons held in the core, so their levels are left out of the gap.", "check_against_measurements": "This method missed its check: for six elements, differences between mean shifts were 0.32 V off, where 0.25 was allowed and predicting no change gives 0.44. That supports a large change's direction, and not its size. The other quantities are unchecked. No measured shift was compared for Sm. No measured shift was compared for Te.", "limits": "There is no silicon channel, gate metal or fixed charge, and the layer was put at the interface by hand. The potentials have no explicit long-range electrostatics. PET-MAD's energies favour large dipoles more than r²SCAN's do, so it probably exaggerates differences between layers. The slab's free faces can set its gap. The melt's height is fixed by an assumed volume for each oxide, which the added thickness mostly repeats.", "note": "This is one small glass. Its step scatters from glass to glass by 0.6 to 1.2 V, depending on the layer, so only the mean of many is a prediction. A state's shares are as our DFT code divides it among the atoms, and another division would give other shares.", "caution": "Some of these results are doubtful; see the notes after them.", "zero_of_the_shifts": "The blank only adds HfO₂ to HfO₂, which should shift nothing, yet its vacuum step lies 0.26 ± 0.05 V from that of the stack with no layer, for an unknown cause. So the zero of these shifts is unsure by about that much, and those from the blank were mostly more negative than the measured ones.", "threshold_shift_of_all_cells_V": {"mean": -0.492, "standard_error": 0.078, "cells": 128, "mean_from_the_stack_with_no_layer": -0.228}, "r2SCAN": {"vacuum_step_hafnia_less_silica_eV": -2.781, "slab_gap_eV": 3.467, "highest_filled_state_shares": {"O": 0.93, "Si": 0.03, "Hf": 0.0, "Te": 0.02, "Sm": 0.01}, "lowest_empty_state_shares": {"O": 0.44, "Si": 0.0, "Hf": 0.24, "Te": 0.3, "Sm": 0.02}, "threshold_shift_V": 1.211, "largest_force_left_eV_per_angstrom": 0.16, "dopants": {"Sm": {"effective_coordination_number": 5.78, "oxygen_bond_angstrom": 2.338, "share_of_its_oxygens_on_Si": 0.48, "share_of_its_oxygens_on_Hf": 0.52}, "Te": {"effective_coordination_number": 3.09, "oxygen_bond_angstrom": 1.908, "share_of_its_oxygens_on_Si": 0.23, "share_of_its_oxygens_on_Hf": 0.46}}, "Si_O_Si_bridges": 40, "oxygens_on_one_Si": 16, "O_O_bonds": 0}, "structure_from_the_learned_potentials": {"cell_angstrom": [10.5, 10.5, 30.0], "elements": "O Si Si O O Si Si O O Si O O O O O O Si Si O O O O O Si O O O O O Si O O Si Si Si O O O O O Si O Si O O Si O Si O O O O O O Si Si Si O Si O Si O O O O O Si Si Si O O O O O O O Hf O O Hf Hf O Hf O Hf O O Hf O O O Hf O O Hf O Hf O O Hf O O O O Hf O O O Hf Hf O O O Hf O Hf O Hf O O O Hf O Hf O Hf O O O Hf O O Hf O O Hf O Hf O O O Hf O O Te O O O O O Sm O O Sm O Te Sm O O O O O Te O Sm Te", "tags": "0111011010010010000011001111000001011000110100110100011000110100110110001221211212112121121222211112112222122112222121112112211212111221221121221111111111111111111111", "positions_angstrom": [[3.617, 1.126, 7.511], [10.352, 0.834, 11.747], [0.992, 8.331, 11.319], [2.058, 7.943, 12.485], [2.63, 7.328, 5.685], [7.307, 6.5, 11.688], [0.833, 3.757, 11.791], [6.095, 4.151, 5.922], [7.729, 8.013, 11.779], [1.507, 3.139, 6.307], [9.418, 0.23, 6.139], [1.892, 8.398, 9.998], [2.141, 4.634, 6.068], [0.182, 6.115, 6.13], [5.95, 2.924, 10.323], [10.441, 2.784, 5.975], [6.279, 2.517, 6.112], [1.749, 6.162, 6.461], [7.219, 9.412, 6.99], [8.988, 1.961, 8.061], [9.105, 0.786, 12.747], [7.622, 0.649, 10.229], [2.459, 2.173, 5.411], [8.832, 9.543, 7.091], [7.186, 5.759, 13.143], [8.353, 5.542, 10.886], [10.439, 7.133, 11.076], [4.427, 8.577, 11.272], [9.32, 8.074, 6.695], [2.61, 7.685, 8.78], [4.846, 8.746, 6.452], [6.202, 2.205, 7.711], [6.778, 5.261, 6.912], [7.108, 8.596, 15.625], [9.443, 6.507, 7.067], [10.117, 1.301, 10.226], [5.932, 5.441, 15.421], [1.699, 2.822, 7.902], [9.465, 6.393, 8.698], [7.808, 2.2, 5.66], [2.624, 0.458, 14.619], [5.874, 6.4, 10.899], [3.26, 8.761, 6.228], [0.212, 4.535, 10.494], [5.09, 1.649, 5.395], [9.194, 1.832, 6.437], [2.958, 1.639, 10.003], [3.526, 8.609, 12.686], [9.324, 9.931, 8.59], [8.807, 8.059, 19.737], [3.969, 6.852, 9.094], [2.619, 8.9, 7.706], [6.53, 4.688, 8.412], [2.438, 3.921, 12.106], [7.344, 5.759, 14.737], [3.077, 2.262, 8.538], [6.088, 8.315, 7.358], [6.265, 6.781, 6.867], [9.789, 5.897, 10.233], [0.886, 2.076, 12.108], [3.602, 1.123, 5.88], [8.465, 4.619, 15.187], [8.343, 5.433, 6.568], [1.749, 6.509, 8.068], [7.913, 7.172, 15.337], [0.985, 0.438, 14.739], [5.746, 3.326, 8.789], [8.888, 0.855, 9.284], [5.08, 7.554, 10.107], [5.972, 8.356, 8.99], [3.092, 10.142, 5.378], [4.138, 3.494, 8.639], [2.934, 2.028, 14.248], [0.285, 7.894, 22.599], [0.334, 9.646, 24.554], [6.693, 9.71, 20.947], [1.7, 9.644, 23.079], [6.601, 2.602, 20.934], [1.15, 7.505, 18.867], [6.948, 2.637, 23.097], [1.685, 9.528, 18.583], [5.537, 0.892, 22.609], [5.368, 4.266, 20.477], [1.463, 2.648, 20.973], [9.54, 4.388, 24.189], [5.584, 8.23, 16.102], [8.392, 9.642, 24.619], [0.257, 4.308, 20.471], [0.417, 9.569, 17.061], [8.06, 4.387, 22.81], [4.12, 6.363, 20.366], [6.948, 6.138, 23.097], [3.135, 9.642, 24.613], [8.394, 6.141, 24.619], [1.699, 2.643, 23.076], [9.22, 4.413, 17.858], [4.989, 8.209, 20.542], [6.032, 8.314, 18.868], [6.698, 6.144, 20.835], [6.952, 9.639, 23.092], [9.321, 5.735, 20.311], [0.889, 9.534, 20.598], [5.578, 2.637, 24.569], [5.533, 4.387, 22.611], [1.698, 6.144, 23.078], [2.814, 7.894, 22.795], [4.032, 1.147, 18.746], [8.063, 7.889, 22.805], [9.538, 7.89, 24.189], [2.841, 2.61, 19.319], [4.063, 9.867, 20.899], [5.534, 7.883, 22.61], [8.393, 2.637, 24.622], [9.54, 0.891, 24.188], [5.579, 6.136, 24.569], [0.053, 7.611, 20.523], [0.283, 4.393, 22.597], [7.663, 9.534, 19.014], [6.514, 0.747, 18.688], [9.495, 2.79, 20.201], [0.336, 2.643, 24.554], [5.306, 0.937, 20.472], [4.092, 2.628, 20.877], [4.281, 4.391, 24.191], [5.578, 9.64, 24.56], [1.959, 3.85, 14.2], [3.39, 6.459, 17.158], [2.817, 0.892, 22.793], [9.093, 0.404, 19.396], [4.282, 7.89, 24.191], [1.364, 6.068, 20.984], [3.207, 10.205, 13.198], [0.076, 1.054, 20.488], [2.813, 4.396, 22.795], [0.334, 6.141, 24.555], [4.33, 6.589, 15.417], [0.288, 0.897, 22.597], [4.283, 0.89, 24.189], [9.311, 1.457, 16.723], [4.27, 7.808, 13.831], [8.065, 0.89, 22.802], [2.781, 6.021, 18.906], [3.136, 2.643, 24.605], [3.136, 6.144, 24.61], [9.994, 5.058, 16.268], [7.177, 9.602, 14.409], [4.034, 4.236, 18.917], [3.465, 8.793, 18.575], [0.435, 9.794, 11.7], [6.898, 4.307, 19.051], [4.844, 9.936, 17.371], [5.778, 1.111, 12.335], [1.508, 4.341, 18.912], [7.399, 10.049, 12.211], [1.372, 1.063, 18.958], [9.863, 10.467, 15.743], [8.18, 2.344, 18.501], [7.797, 9.283, 16.977], [2.954, 5.36, 14.705], [0.261, 4.339, 13.199], [5.107, 3.571, 12.763], [3.321, 10.414, 15.946], [7.76, 6.048, 19.203], [0.681, 3.695, 15.863], [3.599, 1.965, 11.959], [6.635, 2.8, 12.097]]}, "structure_after_r2SCAN": {"cell_angstrom": [10.5, 10.5, 30.0], "elements": "O Si Si O O Si Si O O Si O O O O O O Si Si O O O O O Si O O O O O Si O O Si Si Si O O O O O Si O Si O O Si O Si O O O O O O Si Si Si O Si O Si O O O O O Si Si Si O O O O O O O Hf O O Hf Hf O Hf O Hf O O Hf O O O Hf O O Hf O Hf O O Hf O O O O Hf O O O Hf Hf O O O Hf O Hf O Hf O O O Hf O Hf O Hf O O O Hf O O Hf O O Hf O Hf O O O Hf O O Te O O O O O Sm O O Sm O Te Sm O O O O O Te O Sm Te", "tags": "0111011010010010000011001111000001011000110100110100011000110100110110001221211212112121121222211112112222122112222121112112211212111221221121221111111111111111111111", "positions_angstrom": [[3.617, 1.126, 7.511], [10.548, 0.945, 11.716], [1.064, 8.375, 11.341], [2.133, 7.947, 12.502], [2.63, 7.328, 5.685], [7.362, 6.475, 11.627], [1.073, 3.91, 11.803], [6.095, 4.151, 5.922], [7.804, 7.977, 11.618], [1.507, 3.139, 6.307], [9.418, 0.23, 6.139], [1.937, 8.416, 10.01], [2.141, 4.634, 6.068], [0.182, 6.115, 6.13], [5.872, 2.898, 10.345], [10.441, 2.784, 5.975], [6.279, 2.517, 6.112], [1.749, 6.162, 6.461], [7.219, 9.412, 6.99], [8.988, 1.961, 8.061], [9.306, 0.924, 12.724], [7.744, 0.869, 10.222], [2.459, 2.173, 5.411], [8.832, 9.543, 7.091], [7.285, 5.842, 13.132], [8.44, 5.5, 10.886], [10.461, 7.218, 11.089], [4.471, 8.572, 11.231], [9.32, 8.074, 6.695], [2.61, 7.685, 8.78], [4.846, 8.746, 6.452], [6.202, 2.205, 7.711], [6.778, 5.261, 6.912], [7.464, 8.644, 15.451], [9.443, 6.507, 7.067], [10.3, 1.268, 10.165], [6.417, 5.47, 15.556], [1.699, 2.822, 7.902], [9.465, 6.393, 8.698], [7.808, 2.2, 5.66], [2.759, 0.462, 14.577], [5.908, 6.363, 10.875], [3.26, 8.761, 6.228], [0.376, 4.659, 10.532], [5.09, 1.649, 5.395], [9.194, 1.832, 6.437], [2.939, 1.597, 9.975], [3.632, 8.558, 12.66], [9.324, 9.931, 8.59], [9.232, 8.553, 19.458], [3.969, 6.852, 9.094], [2.619, 8.9, 7.706], [6.53, 4.688, 8.412], [2.708, 3.97, 12.05], [7.706, 5.814, 14.68], [3.077, 2.262, 8.538], [6.088, 8.315, 7.358], [6.265, 6.781, 6.867], [9.86, 5.952, 10.233], [1.021, 2.235, 12.067], [3.602, 1.123, 5.88], [8.906, 4.732, 15.006], [8.343, 5.433, 6.568], [1.749, 6.509, 8.068], [8.328, 7.273, 15.148], [1.152, 0.621, 14.515], [5.746, 3.326, 8.789], [9.016, 0.891, 9.268], [5.104, 7.524, 10.086], [5.972, 8.356, 8.99], [3.092, 10.142, 5.378], [4.138, 3.494, 8.639], [3.294, 1.971, 14.261], [0.738, 8.392, 22.15], [0.787, 10.143, 24.105], [7.122, 10.207, 20.542], [2.153, 10.142, 22.63], [7.058, 3.074, 20.438], [1.548, 8.014, 18.369], [7.402, 3.135, 22.649], [2.178, 10.025, 17.947], [5.991, 1.39, 22.16], [5.77, 4.812, 20.011], [1.94, 3.132, 20.504], [9.994, 4.886, 23.741], [5.965, 8.225, 15.916], [8.846, 10.139, 24.17], [0.678, 4.788, 20.002], [0.484, 9.982, 16.882], [8.513, 4.885, 22.362], [4.6, 6.73, 20.026], [7.402, 6.636, 22.648], [3.589, 10.14, 24.165], [8.848, 6.639, 24.17], [2.153, 3.141, 22.628], [9.753, 4.917, 17.581], [5.334, 8.672, 20.144], [6.48, 8.732, 18.553], [7.169, 6.649, 20.435], [7.405, 10.137, 22.644], [9.78, 6.247, 19.936], [1.389, 10.042, 20.137], [6.032, 3.135, 24.121], [5.986, 4.884, 22.162], [2.152, 6.642, 22.63], [3.268, 8.392, 22.346], [4.392, 1.527, 18.309], [8.516, 8.387, 22.357], [9.992, 8.388, 23.74], [3.284, 3.095, 18.825], [4.513, 10.385, 20.57], [5.988, 8.381, 22.162], [8.846, 3.135, 24.174], [9.994, 1.388, 23.739], [6.033, 6.633, 24.121], [0.55, 8.152, 20.059], [0.736, 4.89, 22.149], [8.119, 10.014, 18.716], [6.872, 1.119, 18.258], [9.963, 3.257, 19.827], [0.789, 3.141, 24.106], [5.707, 1.418, 20.04], [4.537, 3.131, 20.382], [4.735, 4.889, 23.743], [6.031, 10.137, 24.111], [2.35, 3.796, 14.156], [3.59, 6.95, 16.762], [3.27, 1.389, 22.344], [9.479, 0.909, 19.082], [4.735, 8.388, 23.743], [1.848, 6.584, 20.519], [3.404, 10.123, 13.274], [0.574, 1.515, 20.02], [3.266, 4.894, 22.346], [0.788, 6.639, 24.107], [4.752, 6.553, 15.27], [0.741, 1.395, 22.148], [4.736, 1.388, 23.741], [9.414, 1.762, 16.292], [4.46, 7.707, 13.702], [8.519, 1.388, 22.354], [3.171, 6.558, 18.578], [3.59, 3.14, 24.157], [3.589, 6.642, 24.162], [10.504, 5.296, 15.901], [7.366, 9.711, 14.296], [4.467, 4.738, 18.433], [3.908, 9.041, 18.457], [0.584, 9.869, 11.744], [7.303, 4.898, 18.625], [5.343, 10.145, 17.031], [6.037, 1.17, 12.359], [1.956, 4.854, 18.48], [7.614, 10.063, 12.087], [1.783, 1.541, 18.432], [9.962, 10.714, 15.447], [8.489, 2.862, 18.155], [8.149, 9.464, 16.721], [3.506, 5.115, 14.762], [0.64, 4.539, 13.24], [5.459, 3.636, 12.81], [3.206, 10.393, 16.055], [8.234, 6.594, 18.822], [1.062, 3.779, 15.782], [3.89, 1.977, 11.838], [6.886, 2.831, 11.996]]}, "notes_on_the_results": {"known_limit": "Where our DFT code holds a lanthanide's 4f shell in the core, it uses pslibrary's PAW files with an added f projector. That projector was set by agreement with VASP, so a repeat in VASP isn't wholly independent. "}, "run_times": ["melt and quench of 2 cells with the learned potential PET-MAD, 64 runs (166 atoms): 2,149 to 7,914 s each on 4 vCPUs (AMD EPYC, Intel Xeon).", "r²SCAN relaxation in our DFT code, 128 runs (166 atoms): 129 to 959 s each on 16 vCPUs (AMD EPYC, Intel Xeon).", "HSE06 single point in our DFT code, 4 runs (166 atoms): 522 to 1,186 s each on 16 vCPUs (AMD EPYC, Intel Xeon)."]}